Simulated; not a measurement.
{"formula": "CsPtNpS3", "space_group": "Cmcm", "property": "electric field gradients and quadrupole couplings", "method": {"name": "r²SCAN+rVV10", "program": "dft", "known_error": "In our tests on 74 crystals, none a known magnet or with a U, 83 quadrupole couplings lay typically 10% from the measured ones, but small ones can be far off, and in four salts with nearly degenerate d orbitals Fe's Mössbauer splittings were mostly 1.6 to 3 times too large."}, "notes": ["The gradients are for atoms at rest. Vzz is the tensor's principal value of largest size. A coupling is the size of eQVzz/h, for the isotope's tabulated quadrupole moment Q (Stone, IAEA, INDC(NDS)-0833, 2021). A site's number counts its element's sites in the structure's order.", "Spin–orbit coupling is left out, which can move the gradients at and beside Pt and Np. In our tests it moved some heavy elements' by next to nothing, and Bi's in Bi₂Se₃ by over half.", "The gradients are those of the magnetic state, whose order, uneven filling of the orbitals or slight distortion can give a site a gradient or an asymmetry that the structure's symmetry forbids. Where it makes a site's atoms differ, the largest is given. An NQR line leaves out the hyperfine field of that order, which would split it.", "The remaining notes are on the crystal's structure and ground state.", "A partly filled 5f shell has several states in r²SCAN, and a calculation can end in one that is up to 0.1 eV per atom above the lowest, with another gap and another ranking of the magnetic orders.", "The ground state's moments on neptunium are the spins alone, without the orbital moments that spin–orbit coupling brings. The real moments on neptunium, and their order, may be quite different, or they may vanish.", "r²SCAN puts the filled 5f levels of neptunium too high and the empty ones too low, which can close a gap, and then makes its magnetic order unreliable.", "r²SCAN+rVV10 can give a metal moments that are too large, or that the real one lacks, and can choose the wrong order."], "caution": "Some of these results are doubtful; see the notes after them.", "values": {"sites": {"Cs": {"Vzz_1e21_V_per_m2": 8.51, "asymmetry": 0.23, "isotope": "133Cs", "quadrupole_coupling_size_MHz": 0.706, "highest_NQR_line_MHz": 0.15}, "Pt": {"Vzz_1e21_V_per_m2": null}, "Np": {"Vzz_1e21_V_per_m2": null}, "S1": {"Vzz_1e21_V_per_m2": 10.8, "asymmetry": 0.98, "isotope": "33S", "quadrupole_coupling_size_MHz": 18.2, "highest_NQR_line_MHz": 10.5}, "S2": {"Vzz_1e21_V_per_m2": 8.7, "asymmetry": 0.05, "Vzz_axis": "towards a neighbouring Pt", "isotope": "33S", "quadrupole_coupling_size_MHz": 14.6, "highest_NQR_line_MHz": 7.3}}}, "structure": {"cell": {"a": 3.871, "b": 15.357, "c": 10.334}, "sites": [["Cs", "4c", 0, 0.2589, 0.25], ["Pt", "4c", 0, 0.5355, 0.25], ["Np", "4a", 0, 0, 0], ["S", "4c", 0, 0.9475, 0.25], ["S", "8f", 0, 0.3802, 0.5503]], "relaxed_in": "r²SCAN+rVV10", "starting_structure": "a calculated one from the Alexandria database"}, "ground_state": {"method": "r²SCAN+rVV10", "program": "dft", "energy_above_hull_meV_per_atom": 84, "magnetic_order": "ferromagnetic", "kind_of_order_is_decided_in_this_method": false}, "notes_on_the_results": {"notes": ["In 10²¹ V/m², Vzz comes out as −22.0 (asymmetry 0.74) at Pt. That isn't given as a value, since it's what is left of large parts that cancel, on which our codes have disagreed.", "In 10²¹ V/m², Vzz comes out as −7.57 (asymmetry 0.49) at Np. That isn't given as a value, since the f shell may be partly filled, and this calculation can't be relied on for which of its orbitals are filled.", "By Löwdin's projections, S1's p orbital along the axis of Vzz holds 1.34 electrons, and the two across it 1.51 each on average; S2's p orbital along the axis of Vzz holds 1.44 electrons, and the two across it 1.54 each on average. These counts move charge from anions to cations, so they compare only between sites with like neighbours, and to about 0.03 electron. In our tests an imbalance of under 0.2 electron followed the gradient poorly.", "At Cs, a coarser mesh of k-points may change the gradient by up to a quarter, or by 0.04 × 10²¹ V/m² where it is small.", "Where the asymmetry is near 1, Vzz's sign and axis say little.", "The remaining notes are on the crystal's structure and ground state.", "The magnetic order is undecided, since the lowest states are too close to rank with confidence.", "Spin–orbit coupling takes the ground state's density of states at the Fermi level from 0.31 to 0.38 per eV per atom."]}, "run_times": {"this_property": ["r²SCAN+rVV10 single point with electric field gradients, 2 runs (12 atoms, spin-polarised): 83 s (375 k-points) and 2.2 min (648 k-points) on 16 vCPUs (Intel Xeon).", "r²SCAN+rVV10 single point (12 atoms, 320 k-points, spin-polarised): 1.9 min on 16 vCPUs (Intel Xeon).", "Together these used 88 vCPU-minutes."]}}